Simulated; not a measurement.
{"formula": "Ca2RhAs2", "space_group": "C2/m", "property": "relaxed structure and formation energy", "method": {"name": "r²SCAN", "program": "dft", "known_error": "On compounds other than oxides and halides in our tests, it missed measured formation enthalpies by 0.06 eV per atom and volumes by 1.6% on average. Its competing phases and elements may have used any of our builds. Put on one zero, their energies agreed within 0.13 meV per atom in nine of ten, but about one magnetic run in fifty ended in another state."}, "notes": ["A learned potential took the relaxation's first steps, and DFT finished it. No distortion of lower symmetry was looked for, except any that an order of spins or orbitals brings, so the crystal may be unstable against one.", "The hull is built from a list of measured and predicted phases of these elements, in the same method. Most of those were relaxed by a learned potential and then loosely by DFT, which in a few left the potential's cell as it was.", "In our tests the cohesive energies of 22 transition metals missed by 0.4 eV per atom on average, and a compound carries its elements' errors in proportion.", "The states at the Fermi level are averaged over about 0.1 eV.", "A label such as Ca1 counts that element's sites, in the structure's order.", "The formation energy is relative to fcc Ca, fcc Rh and black As (not its usual form).", "Our list of phases has no other structure of this formula, so none was compared."], "structure": {"cell": {"a": 10.975, "b": 4.226, "c": 10.753, "beta": 120.28}, "sites": [["Ca", "4i", 0.0088, 0, 0.1679], ["Ca", "4i", 0.1676, 0, 0.6033], ["Rh", "4i", 0.2799, 0, 0.1102], ["As", "4i", 0.3419, 0, 0.9217], ["As", "4i", 0.4722, 0, 0.6407]], "relaxed_in": "r²SCAN", "before_relaxation": {"source": "a calculated one from the Alexandria database", "space_group": "C2/m", "cell": {"a": 10.971, "b": 4.278, "c": 10.689, "beta": 119.82}, "sites": [["Ca", "4i", 0.0071, 0, 0.1694], ["Ca", "4i", 0.1703, 0, 0.6042], ["Rh", "4i", 0.2792, 0, 0.113], ["As", "4i", 0.3458, 0, 0.9223], ["As", "4i", 0.4758, 0, 0.6377]]}}, "values": {"formation_energy_eV_per_atom": -1.063, "energy_above_hull_meV_per_atom": 85, "cohesive_energy_eV_per_atom": 4.13, "band_gap_eV": 0.0, "states_at_fermi_level_per_eV_per_atom": 0.39, "unenhanced_sommerfeld_coefficient_mJ_per_K2_per_mol_of_atoms": 0.92, "density_g_per_cm3": 5.13, "volume_Å3_per_atom": 21.53, "magnetic_order": "none", "dimensions_of_bonding": 3, "is_polar": false, "nearest_neighbours_Å": {"Rh–As": 2.43, "Ca–As": 2.88}, "neighbours": {"Ca1": "6 As (2 at 2.88, 2 at 3.11 and 2 at 3.15 Å) and 3 Rh (1 at 3.07 and 2 at 3.10 Å) [1 more As at 3.46 Å]", "Ca2": "6 As at 2.96 to 3.18 Å [distorted CaAs₆ trigonal prism]", "Rh": "4 As (2 at 2.43, 1 at 2.44 and 1 at 2.69 Å), 2 Rh at 2.99 Å and 3 Ca (1 at 3.07 and 2 at 3.10 Å) [RhAs₄ tetrahedron, uneven bonds, angles 104 to 121°]", "As1": "3 Rh (2 at 2.43 and 1 at 2.44 Å) and 5 Ca (1 at 2.96, 2 at 3.11 and 2 at 3.15 Å)", "As2": "1 Rh at 2.69 Å and 7 Ca at 2.88 to 3.18 Å"}, "shortest_distances_of_other_pairs_Å": {"Ca–Ca": 3.2}, "lowest_mixture_of_other_formulas": [{"formula": "Ca5As4", "space_group": "Cmce", "share_of_atoms": 0.474, "formation_energy_eV_per_atom": -1.354, "structure_is_by_analogy": true}, {"formula": "Ca5Rh19As12", "space_group": "P-62m", "share_of_atoms": 0.379, "formation_energy_eV_per_atom": -0.804, "structure_is_by_analogy": true}, {"formula": "Ca4As3", "space_group": "Pbam", "share_of_atoms": 0.147, "formation_energy_eV_per_atom": -1.372, "structure_is_from": "the Materials Project"}], "energy_above_that_mixture_meV_per_atom": 85}, "notes_on_the_results": {"notes": ["Through its 6 As, Ca1 shares faces with 3 Ca, edges with 6 Ca and 4 Rh, and corners with 6 Ca (Ca–As–Ca 137 to 158°) and 6 Rh. Through its 6 As, Ca2 shares a face with 1 Ca, edges with 10 Ca and 2 Rh, and corners with 10 Ca (Ca–As–Ca 136 to 158°) and 4 Rh. Through its 4 As, Rh shares edges with 6 Ca and 2 Rh, and corners with 10 Ca and 2 Rh (Rh–As–Rh 121°).", "No lower state came from starting with parallel or opposed spins."]}, "run_times": {"relaxation_and_ground_state": ["The learned potential PET-MAD, first guess at the structure, which DFT may not use (10 atoms): 10 s on 4 vCPUs (AMD EPYC).", "r²SCAN single point, 2 runs (10 atoms): 14 s (160 k-points, light settings) and 17 s (60 k-points, spin-polarised) on 4 vCPUs (AMD EPYC).", "r²SCAN single point, 8 runs: from 7 s (10 atoms, 160 k-points, spin-polarised, light settings) to 20 s (20 atoms, 80 k-points, spin-polarised, light settings) on 16 vCPUs (AMD EPYC), summing to 94 s.", "r²SCAN relaxation (10 atoms, 240 k-points, 6 steps): 17 s on 16 vCPUs (AMD EPYC).", "r²SCAN single point with band energies (10 atoms, 225 k-points, bands at 283 k-points): 18 s on 16 vCPUs (AMD EPYC).", "Together these used 37 vCPU-minutes."]}}